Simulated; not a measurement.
{"formula": "MnGeP2", "space_group": "I-42d", "property": "relaxed structure and ground state", "method": {"name": "OFR2", "program": "VASP 6.6.1", "in_general": "The crystal is relaxed with density functional theory in VASP, a plane-wave PAW code, using OFR2, a meta-GGA functional that takes the density's Laplacian in place of the orbitals' kinetic energy, with spin. DFT starts from a learned potential's guess (PET-MAD or PET-OMat) where that lies near the starting structure, and from the starting structure too where the guess goes far. A few collinear magnetic orders are tried wherever a moment survives, and the relaxation keeps the starting symmetry unless such an order lowers it. All this is at 0 K, for perfectly ordered crystals, without zero-point energy, spin–orbit coupling, a Hubbard U or long-range dispersion forces. VASP gives the energies, forces and stresses, and our own optimiser moves the atoms and the cell, with the stress corrected for the finite cutoff. In our tests 14 of 17 magnets with up to four atoms gave a result, for 4 to 38 core-hours each, and most larger ones hadn't after three hours on 16 CPUs. Its stress missed its energy's slope by enough to move the volumes of elemental H, Mn and Fe by 4 to 5%, and its forces on Zr were noisy by up to 0.08 eV/Å. Two elements that it doesn't take here converged in it to energies that seem too low by over 0.1 eV per atom, and a compound could do the same.", "caveats": ["In our tests this functional took one or more elements, which it isn't run on, to energies that seem too low by over 0.1 eV per atom. A compound could do the same."]}, "structure": {"cell": {"a": 5.506, "c": 10.51}, "sites": [["Mn", "4a", 0, 0, 0], ["Ge", "4b", 0, 0, 0.5], ["P", "8d", 0.2553, 0.25, 0.125]], "relaxed_in": "OFR2", "starting_structure": "a calculated one from the Alexandria database", "before_relaxation": {"space_group": "I-42d", "cell": {"a": 5.5, "c": 10.689}, "sites": [["Mn", "4a", 0, 0, 0], ["Ge", "4b", 0, 0, 0.5], ["P", "8d", 0.2387, 0.25, 0.125]]}}, "values": {"volume_Å3_per_atom": 19.91, "density_g_per_cm3": 3.95, "formation_energy_eV_per_atom": -0.143, "band_gap_eV": 0.69, "least_direct_gap_eV": 0.88, "magnetic_order": "antiferromagnetic", "net_spin_moment_μB_per_formula_unit": 0.0, "largest_atomic_spin_moment_μB": 3.56}, "notes_on_the_results": {"notes": ["Relaxed MnGeP₂: space group I-42d, 8 atoms in the primitive cell, 19.91 Å³ per atom, 3.95 g/cm³", "Neighbours: Mn has 4 P at 2.37 Å [MnP₄ tetrahedron]. Ge has 4 P at 2.33 Å [GeP₄ tetrahedron]. P has 2 Ge at 2.33 Å and 2 Mn at 2.37 Å. The shortest Mn–Mn distance is 3.81 Å, Mn–Ge 3.81 Å and Ge–Ge 3.81 Å.", "Formation energy: −0.143 eV per atom, from antiferromagnetic γ-Mn (space group I4/mmm, not its usual form), Ge (space group Fd-3m) and black P (space group Cmce; measured enthalpies usually start from red P or else from white P, which lies higher).", "Magnetism: antiferromagnetic, with no net moment. Spins are opposed in all of the Mn–Mn pairs at 3.81 Å and in none at 5.51 Å. The spins form alternating (001) layers, 2.6 Å apart. The moments within atomic spheres, whose radii are about 0.4 of each atom's shortest bond and so grow with it, are Mn ±3.56 μB.", "This is the lowest state found from six collinear starts. On the structure relaxed from parallel spins, rougher runs with fewer k-points give the states these energies in meV per Mn, by the share of Mn–Mn pairs that are opposed: this order (all at 3.85 Å and none at 5.55 Å), −267; 3/4 at 3.85 Å and half at 5.55 Å, −219; half at 3.85 Å and none at 5.55 Å, −143; half at 3.85 Å and all at 5.55 Å, −138; parallel, 0. With each relaxed and with the full k-points, this state lies 282 meV per Mn below parallel spins. The list leaves out further states, from −102 up. In the list, the states at −143, −138 and 0 are metals.", "Band gap (OFR2): 0.69 eV, indirect, from the zone-boundary point k = (0.5, 0.5, 0.5) to the zone-boundary point k = (0, 0, 1). The least direct gap is 0.88 eV, at a point near k = (0.08, 0.02, 1). Here k is in the reciprocal axes of the conventional cell."]}, "run_times": {"this_calculation": ["The learned potential PET-OMat, first guess at the structure, which DFT may not use (8 atoms): 13 s on 4 vCPUs (AMD EPYC).", "VASP, OFR2 single point, 4 runs (8 atoms, spin-polarised, light settings): from 3.1 min to 7.2 min (both of those: 147 k-points) on 4 vCPUs (AMD EPYC), summing to 18 min.", "VASP, OFR2 single point, 7 runs (spin-polarised): from 3.4 min (8 atoms, 147 k-points) to 1.7 h (16 atoms, 144 k-points) on 16 vCPUs (AMD EPYC), summing to 2.6 h.", "The learned potential PET-OMat, finite-difference Hessian to precondition DFT's relaxation, 3 runs: from 9 s (8 atoms) to 11 s (16 atoms) on 4 vCPUs (AMD EPYC), summing to 31 s.", "VASP, OFR2 relaxation, 2 runs (8 atoms, spin-polarised): 46 min (75 k-points, 5 steps) and 52 min (147 k-points, 4 steps) on 16 vCPUs (AMD EPYC).", "VASP, OFR2 relaxation, with its SCF unconverged, 2 runs (16 atoms, 60 k-points, spin-polarised): 2.1 to 4.0 h each on 32 vCPUs (AMD EPYC).", "VASP, check of an input that wasn't run, unfinished: 3 s on 32 vCPUs (AMD EPYC).", "VASP, OFR2 single point with band energies (8 atoms, 147 k-points, bands at 174 k-points, spin-polarised): 21 min on 16 vCPUs (AMD EPYC).", "Together these used 270 vCPU-hours."]}}